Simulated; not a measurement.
{"formula": "BaSm2ZnO5", "space_group": "Pnma", "property": "the electronic and static permittivities, Born charges and optical vibrations at Γ", "method": {"name": "the dielectric response, starting from the crystal as relaxed in r²SCAN+rVV10", "program": "our DFT code", "run_in": "r²SCAN+rVV10", "as_run": ["Our DFT code calculated the response to a field by perturbation theory in r²SCAN, and the vibrations at Γ from displacements in r²SCAN+rVV10, for the relaxed crystal."], "by_quantity": ["birefringence: r²SCAN, of the electrons alone, at long wavelengths; in size", "electronic permittivity: r²SCAN", "refractive index: r²SCAN, of the electrons alone, at long wavelengths"], "in_general": "Perturbation theory gives the electronic permittivity and, except in most magnets, the Born charges. Where it can't take the ground state's functional, another stands in. Harmonic vibrations give the ions' part. Against measurements, r²SCAN's electronic permittivity was typically 5% off (HSE06's 2%), at worst 31% high or 66% low, and the top frequency 3%. Across 120 crystals, r²SCAN's static permittivity was typically 4% off below 20, and 21% above. Our DFT code gives the electrons' response and force constants. A repeat uses VASP. Our own scripts take slopes where runs give only forces or Berry phases, impose symmetry and sum rules, find the modes, and apply Gonze and Lee's formulas.", "caveats": ["Our PAW files hold the 4f electrons of Sm in the core, as those of a trivalent ion, so its 4f moments and levels are left out unless a method treats that shell by name."]}, "notes": ["Our DFT code calculated the response to a field by perturbation theory in r²SCAN, and the vibrations at Γ from displacements in r²SCAN+rVV10, for the relaxed crystal."], "values": {"electronic_permittivity": "4.32 (in r²SCAN)", "static_permittivity": 20.2, "refractive_index": "2.079 (in r²SCAN)", "birefringence": "0.028 (in r²SCAN)", "lowest_optical_vibration_at_Γ_in_cm⁻¹": 51, "highest_vibration_at_Γ_without_the_longitudinal_shift_in_cm⁻¹": 595, "highest_vibration_at_Γ_with_the_longitudinal_shift_in_cm⁻¹": 597}, "structure": {"cell": {"a": 12.512, "b": 5.789, "c": 7.17}, "sites": [["Ba", "4c", 0.0984, 0.25, 0.0764], ["Sm", "4c", 0.2071, 0.25, 0.6196], ["Sm", "4c", 0.4251, 0.25, 0.8993], ["Zn", "4c", 0.3494, 0.25, 0.3092], ["O", "4c", 0.401, 0.25, 0.5684], ["O", "8d", 0.0648, 0.5066, 0.6706], ["O", "8d", 0.2246, 0.0049, 0.354]], "relaxed_in": "r²SCAN+rVV10", "starting_structure": "a measured one from the Crystallography Open Database"}, "notes_on_the_results": {"notes": ["Electronic permittivity ε∞, with the ions held: 4.39 along a, 4.32 along b and 4.27 along c, with a mean of 4.32. Well below the gap and above the vibrations, the mean gives a refractive index of 2.079, and the birefringence is 0.028.", "Born charges in e, as means over directions, with their range over an element's sites: Ba +2.78, Sm +3.82 to +3.91, Zn +2.11, O −2.57 to −2.48.", "Static permittivity, with the ions free and the cell held: 18.9 along a, 23.5 along b and 18.2 along c, with a mean of 20.2. Of the 15.9 that the ions add to the mean, 2.19 comes from the vibration at 81 cm⁻¹ (kinetic energy 53% O and 37% Ba), 2.09 from that at 302 cm⁻¹ (81% O) and 1.86 from that at 211 cm⁻¹ (91% O). The lowest vibration that adds 0.1 or more is at 70 cm⁻¹ (76% Ba and 20% Sm), and adds 0.30. The polar vibrations' mean frequency, weighted by what each adds and taken over inverse squares, is 135 cm⁻¹.", "Optical vibrations at Γ, without the longitudinal shift, run from 51 to 595 cm⁻¹, and number 105. The lowest one's kinetic energy is 47% Sm, 27% Ba and 19% O, and the highest one's 99% O. With the field that a long polar wave brings, the highest frequency in any direction is 597 cm⁻¹."]}, "run_times": {"this_calculation": ["Our DFT code, r²SCAN+rVV10 finite-difference Γ-point phonons with their ground state (36 atoms, 16 k-points): 18 min on 16 vCPUs (AMD EPYC).", "Our DFT code, r²SCAN DFPT permittivity and Born charges with their ground state (36 atoms, 16 k-points, 72-point k-mesh for the field's response in a reduced basis): 9.4 min on 16 vCPUs (AMD EPYC).", "Together these used 7.3 vCPU-hours."]}}